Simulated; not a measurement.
{"formula": "Y3ScC2Se2", "space_group": "P3m1", "property": "refractive index and optical absorption", "method": {"name": "r²SCAN by independent particles, moved to HSE06's gap, without excitons, local fields, phonons or spin–orbit coupling", "program": "dft", "known_error": "In our tests on 54 crystals with direct gaps over 1.2 eV, it missed the refractive index measured below the gap by 3% on average, while Abbe numbers were about a quarter too high, and absorption near the edge was often only half the measured."}, "caution": "Some of these results are doubtful; see the notes after them.", "structure": {"cell": {"a": 3.705, "c": 13.01}, "sites": [["Y", "1a", 0, 0, 0], ["Y", "1a", 0, 0, 0.3073], ["Y", "1b", "1/3", "2/3", 0.5132], ["Sc", "1b", "1/3", "2/3", 0.8064], ["C", "1c", "2/3", "1/3", 0.4105], ["C", "1c", "2/3", "1/3", 0.8985], ["Se", "1a", 0, 0, 0.668], ["Se", "1b", "1/3", "2/3", 0.154]], "relaxed_in": "r²SCAN", "starting_structure": "a calculated one from the Open Quantum Materials Database"}, "values": {"refractive_index_at_long_wavelengths": 3.35, "electronic_permittivity": 11.2, "refractive_index_at_589_nm": 3.52, "refractive_index_at_589_nm_by_polarisation": {"across c": 3.43, "along c": 3.78}, "birefringence_at_long_wavelengths": 0.308, "birefringence_at_589_nm": 0.352, "abbe_number": null, "onset_of_direct_absorption_at_1_per_μm_eV": 1.07, "onset_above_band_gap_eV": 0.65, "onset_of_direct_absorption_at_10_per_μm_eV": 1.32, "direct_absorption_at_589_nm_per_μm": 19, "efficiency_of_an_ideal_solar_cell_0.5_μm_thick_by_direct_absorption_percent": 6.9}, "ground_state": {"method": "r²SCAN", "program": "dft", "energy_above_hull_meV_per_atom": 32, "magnetic_order": "none"}, "notes_on_the_results": {"notes": ["Every transition is moved up by 0.40 eV, which makes the least direct gap 1.07 eV, as in HSE06. The band gap in HSE06 is 0.42 eV, and without phonons nothing is absorbed between the two.", "The transition across r²SCAN's least direct gap, at M, is allowed: its Kane energy 2|p|²/m is 1.48 eV, as a mean over polarisations (2.2 across c and 0.00 along c).", "Some polarisation reaches 1 per μm at 1.07 eV, and at 1.54 eV all of them do, a spread of 0.47 eV. By axis, it is first reached at 1.07 eV across c and 1.54 eV along c.", "Up to 8 eV, the mean ε₂, smoothed by 0.1 eV, has peaks of 12 at 2.9 eV, 8.6 at 4.9 eV and 9.2 at 5.9 eV.", "Light of 589 nm lies above the direct gap, so the index there is the real part of a complex one, which we haven't tested and which can change fast with the wavelength. The mean index rises by 0.0201 from 656 to 486 nm, for an Abbe number of 125.5, which doesn't count, since the crystal absorbs at or near those wavelengths.", "Sunlight (AM1.5G) offers 66.8 mA/cm² above the band gap of 0.42 eV, of which a film 500 nm thick on a mirror, with no reflection at its front, absorbs 44.8 by direct transitions. With only the radiative loss of a perfect absorber with that gap, a film's efficiency would be 6.9%. With so indirect a gap a real film also absorbs with a phonon's help, as silicon does, and could be far more efficient.", "Spin–orbit coupling, which is left out, narrows the band gap by 0.09 eV, but hardly changes the least direct one.", "The onsets share the error of HSE06's gap. In our tests on 27 semiconductors to which it gave under 1 eV, HSE06 missed the measured gap by 0.2 eV on average.", "The remaining notes are on the crystal's structure and ground state.", "In r²SCAN, a gap as narrow as this crystal's is often half the real one, or less."]}, "run_times": {"this_property": ["HSE06 single point with band energies (8 atoms, 144 k-points, bands at 2 k-points): 37 s on 16 vCPUs (AMD EPYC).", "r²SCAN single point with independent-particle optics (8 atoms, 225 k-points, 93 bands, k·p interpolation between the k-points): 37 s on 4 vCPUs (AMD EPYC).", "r²SCAN single point with independent-particle optics (8 atoms, 225 k-points, 1 k-point for the optics, 32 empty bands): 18 s on 4 vCPUs (AMD EPYC).", "Together these used 14 vCPU-minutes."]}}